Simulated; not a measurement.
{"step": "Cu(hfac)(cod)* → Cu(CF3C(O)CC(CF3)O)(cod)* + H*", "covered_by": "Cu*, 40 in the cell, or 21.9 a nm²", "abbreviations": {"cod": "1,5-cyclooctadiene, C8H12", "hfac": "hexafluoroacetylacetonate, C5HO2F6"}, "face": "θ-CuAl₂(001)", "about": "Part of a network of reactions for the thermal atomic layer deposition of CuAl2 on itself. The slab was cut from the crystal at rev-vdW-DF2's lattice (a = 6.044, c = 4.870 Å), and is 7.1 Å thick, with its lowest 55% of atoms held and Al outermost. In rev-vdW-DF2 it had the lowest surface energy of 29 endings of 9 low-index faces that aren't polar, each in its smallest cell, at chemical potentials midway between those of the film's equilibria with its two neighbouring solids. In rev-vdW-DF2's tests of this slab with Cl, CO and an adatom, a finer k-mesh than the energies' moved an energy of adsorption by up to 0.07 eV (5.8%), a wider cell (where the site was the same) by 0.02 eV (1.8%), and more held layers by 0.10 eV (8.0%), where the percentages are of those energies' mean size. The film is taken to be this form of the crystal, though it may grow in another, or be amorphous.", "method": "Plane-wave PAW DFT in our DFT code. rev-vdW-DF2 made the structures and vibrations, from starts that learned potentials proposed, and r²SCAN+rVV10, optB88-vdW and RPBE are single points on those structures. optB88-vdW is close kin to rev-vdW-DF2, so their agreement shows little. RPBE has no dispersion, so it binds large fragments too weakly, to the slab and to each other. A star marks what is adsorbed. Energies are electronic, with no zero-point energy unless they say so. PET-MAD ran with D3 dispersion. The slab is Al80Cu30, with its lowest 60 atoms held, in a cell of 1.83 nm² by 27.5 Å, with a dipole correction. Its k-mesh is 2×2 shifted for structures and 3×3 for energies, which are extrapolated from a Gaussian smearing of 0.2 eV. Each energy had a search for lower electronic states. rev-vdW-DF2's also tested for a magnet, and the other methods have spin only where it found one. In a bond or a structure the slab's atoms are marked (s) and the layer's (l), and z is from the slab's highest atom under the layer alone. Atoms count as bonded within 1.22 times the sum of their covalent radii plus 0.1 Å, and hollows of different stacking aren't told apart. Wavenumbers are with the slab held still, so by the reduced mass the stretch of a bond to one of its atoms is too low, by up to about half where that atom is much the lighter. The layer is held still too, so the stretch of a heavy atom's bond to one of its light atoms can be several times too low. The layer serves as the surface. Its atoms stay near their places in the lowest arrangement found in which all touch the slab, and none of the slab's moves by over about 1.8 Å. Each energy is taken against that layer alone. Whatever the equation names is added to the whole layer. Whether such a layer would form, or last at a process's temperature, isn't tested here. Each reactant and product is at its lowest found, in a cell of its own with the whole layer. But Cu(hfac)(cod)* was sought by landing the free molecule, so a lower form may lie behind a barrier. A path may pass through such a form, and the values still count from the given one.", "the_layer_alone_in_rev-vdW-DF2": {"copies_by_their_bonds": {"Cu to 1 Al": 15, "Cu to 4 Al": 12, "Cu to 6 Al and 2 Cu": 3, "Cu to 2 Al": 3, "Cu to 3 Al and 1 Cu": 2, "Cu to 3 Al": 2, "Cu to 7 Al and 2 Cu": 1, "Cu to 6 Al and 1 Cu": 1, "Cu to 6 Al": 1}, "contacts_of_bonding_length_between_copies": {"Cu–Cu": 100}, "it_rebuilds_the_face": "It moves atoms of the slab by up to about 1.6 Å."}, "search": "The learned potential PET-MAD began 18 scans and 40 guesses with the bonds half made, and refined the lowest. Another search began from a low pose of Cu(hfac)(cod)* that DFT had relaxed, and DFT also tried pulling that apart. DFT tried only the lowest few paths, and a lower one may exist. Moves between sites are taken to be faster than the step.", "known_errors": ["Against 15 barriers of small molecules on Ru, Rh, Ir and NiAl, derived from measurements (three are those of functionals that match molecular beams, one of them RPBE), the mean absolute error was 0.41 eV (46% of the mean size) in rev-vdW-DF2, 0.50 (55%) in r²SCAN+rVV10, 0.35 (39%) in optB88-vdW and 0.16 (18%) in RPBE. On average rev-vdW-DF2 put the 7 from the gas 0.56 eV (77%) too low, the 5 splittings on the surface 0.29 eV (31%) too low and the 3 recombinations 0.28 eV (22%) too high. In rev-vdW-DF2, 29 differences between them of over 0.2 eV (0.87 on average) were 58% off, and 86% had the right sign. So rev-vdW-DF2 missed our pass mark (0.2 eV and 25%, with differences under 50% off and 85% right in sign). RPBE met it. Trends between faces are barely tested. No measured case had a halogen, a precursor or a large ligand, or was on Mo or a silicide.", "In all 26 whole reactions that were checked against tabulated enthalpies (of metal halides, carbonyls and RuO₄), all four methods put the way from the gaseous precursor to the film too far uphill, by a mean 1.6 to 1.9 eV a molecule (47% to 57% of the mean size). Their spread doesn't show this error, and how it's shared among the steps is unknown.", "That check is of clean faces. Among spectators only two values were checked, water's binding among O on Ru and CO's barrier to burning among O on Rh (with 0.44 of a layer, against the measured 0.5), and the mean absolute error was 0.18 eV (20% of the mean size) in rev-vdW-DF2, 0.33 (37%) in r²SCAN+rVV10, 0.18 (21%) in optB88-vdW and 0.27 (30%) in RPBE. These are too few for a pass.", "A lower arrangement may exist. A fragment that is no step's reactant has seldom had such a start.", "It found one for 1 of the 2 that had none.", "In 14 random cases with no spin in the narrower cells, VASP's r²SCAN+rVV10 gave the saddles' heights over their two ends within 0.008 eV of this program's on average (1.0% of their mean size), and 0.04 eV at worst."], "outcome": "The top is a saddle that was converged on DFT's forces, with a negative curvature along its mode. DFT relaxations from its two sides gave the structures before and after it. Those could stop at 0.05 eV/Å, so either may be a shelf and no true minimum.", "top_above_the_reactants_eV": {"covered": {"r²SCAN+rVV10": 1.28, "optB88-vdW": 1.59, "RPBE": 1.24}, "clean": {"r²SCAN+rVV10": 2.09, "optB88-vdW": 2.05, "RPBE": 1.99}}, "top_above_the_free_molecule_eV": {"covered": {"r²SCAN+rVV10": -1.45, "optB88-vdW": -0.77, "RPBE": 1.46, "signs": "differ, but only by RPBE's"}, "clean": {"r²SCAN+rVV10": -1.19, "optB88-vdW": -1.39, "RPBE": 1.21}}, "rise_of_the_top_from_the_clean_face_eV": {"r²SCAN+rVV10": -0.27, "optB88-vdW": 0.62, "RPBE": 0.25, "signs": "differ"}, "rates": {"about": "By transition-state theory, at kT/h over the highest in free energy of the top and the two sides, with no tunnelling, diffusion or count of equivalent paths. Where two fragments meet, a constant is per site, and is to be multiplied by both coverages. The adsorbate's atoms vibrate harmonically on a rigid slab, with imaginary modes and those under 50 cm⁻¹ raised to that, which understates the entropy of what is loosely bound. They leave out the layer's own vibrations and the entropy of its arrangements. The products apart have no energy here, so no rise to them is counted.", "°C": [200, 300, 400], "forward": {"rev-vdW-DF2_zero_point_change_to_the_top_eV": -0.17, "rev-vdW-DF2_prefactor_over_the_top_at_300_°C_per_s": "6.5e+11", "log10_rate_constant_per_s": {"rev-vdW-DF2": [-1.4, 0.9, 2.6], "r²SCAN+rVV10": [-0.1, 2.0, 3.5], "optB88-vdW": [-3.3, -0.7, 1.2], "RPBE": [0.4, 2.4, 3.8], "range": [3.7, 3.1, 2.6], "range_without_RPBE": [3.2, 2.7, 2.3]}}, "from_the_gas": {"about": "Of an ideal gas that is trapped at every collision, and then either leaves or takes this step, on 15 sites a nm².", "collisions_per_site_and_s_at_10_Pa": [4100.0, 3800.0, 3500.0], "log10_chance_per_collision": {"rev-vdW-DF2": [0.0, 0.0, -0.2], "r²SCAN+rVV10": [0.0, 0.0, 0.0], "optB88-vdW": [0.0, 0.0, -0.1], "RPBE": [-20.2, -17.6, -15.8], "range": [20.2, 17.6, 15.8], "range_without_RPBE": [0.0, 0.0, 0.2]}}}, "in_rev-vdW-DF2": {"apart": {"Cu(hfac)(cod)*": "Cu to 4 Cu; O to 1 Cu; C to 1 Cu"}, "along_the_path": {"before": {"eV_against_the_top_on_the_structures_mesh": -0.76, "parting_C24–H25_Å": 1.1, "bonded": "Cu to 4 Cu; C to 1 Cu (×3); O to 1 Cu"}, "top": {"eV_against_the_top_on_the_structures_mesh": 0.0, "parting_C24–H25_Å": 1.68, "bonded": "Cu to 4 Cu; C to 1 Cu (×3); O to 1 Cu; H to 2 Cu"}, "after": {"eV_against_the_top_on_the_structures_mesh": -0.48, "parting_C24–H25_Å": 2.85, "bonded": "Cu to 4 Cu; C to 1 Cu (×3); O to 1 Cu; H to 2 Cu"}}, "at_the_top": {"bonds_to_the_slab_Å": {"Cu1–Cu(l)": [2.47, 2.5, 2.52, 2.64], "C2–Cu(l)": [2.27], "C4–Cu(l)": [2.27], "O22–Cu(l)": [1.92], "C24–Cu(l)": [2.03], "H25–Cu(l)": [1.63, 1.78]}, "own_bonds_Å": {"C2–C4": 1.38, "C4–C6": 1.51, "C6–C9": 1.53, "Cu1–C12": 2.19, "C9–C12": 1.5, "Cu1–C14": 2.14, "C12–C14": 1.38, "C14–C16": 1.51, "C2–C19": 1.5, "C16–C19": 1.54, "O22–C23": 1.28, "C23–C24": 1.39, "C24–C26": 1.43, "Cu1–O27": 2.14, "C26–O27": 1.26, "C26–C28": 1.54, "C28–F29": 1.35, "C28–F30": 1.35, "C28–F31": 1.36, "C23–C32": 1.54, "C32–F33": 1.35, "C32–F34": 1.35, "C32–F35": 1.36}, "bader_charges_e": {"Cu1": 0.37, "C2": -0.1, "C4": -0.1, "C6": 0.06, "C9": 0.04, "C12": -0.1, "C14": -0.1, "C16": 0.06, "C19": 0.04, "O22": -1.11, "C23": 0.8, "C24": -0.26, "C26": 0.86, "O27": -1.08, "C28": 1.74, "F29": -0.62, "F30": -0.63, "F31": -0.63, "C32": 1.73, "F33": -0.62, "F34": -0.62, "F35": -0.63}, "work_function_eV": {"the_layer_alone": 4.74, "with_it": 4.56}, "wavenumbers_cm-1": "698i 23 34 42 45 51 61 65 74 89 93 101 104 117 127 134 140 164 170 178 192 226 246 263 270 277 280 287 308 320 356 381 426 460 467 477 495 499 503 535 547 572 627 629 678 690 705 707 713 717 758 775 800 824 847 862 887 943 960 987 990 1008 1035 1049 1073 1079 1098 1101 1128 1154 1155 1179 1196 1226 1230 1247 1257 1263 1311 1315 1341 1343 1351 1371 1385 1395 1410 1425 1458 1476 1501 1544 1553 2880 2887 2898 2909 2946 2950 2965 2981 2993 2998 3004 3065"}}, "notes": ["The two faces' tops are bound in unlike ways, so their difference includes a change of path.", "In RPBE the reactant lies above the free molecule at this structure, so barriers and rates from that state mean little there."], "doubts": ["Some of these results are doubtful; see the notes after them."], "notes_on_the_results": {"doubts": ["Cu(hfac)(cod)* moves distant atoms of the slab or the layer by up to 0.94 Å, so its energy may include a change of the face itself.", "In rev-vdW-DF2 1 of 5 starts of Cu(hfac)(cod)* didn't stay as they were. The lowest of those moved an atom of the surface by 1.9 Å, 0.06 eV above the given state.", "On PET-MAD 15 of 112 starts of Cu(hfac)(cod)* broke up, so it may split as it lands. Its state is only the lowest that stayed whole.", "In rev-vdW-DF2 4 of 5 starts of Cu(hfac)(cod)* on the clean face didn't stay as they were. The lowest of those became Cu(cod)* + hfac*, 0.62 eV below the given state, which may be short-lived.", "On PET-MAD 19 of 112 starts of Cu(hfac)(cod)* on the clean face broke up, so it may split as it lands. Its state is only the lowest that stayed whole.", "The layer itself may not last. In rev-vdW-DF2 a structure of it in which one of the slab's atoms left its site lay 0.98 eV lower, and was set aside."]}, "run_times": ["a search for a fragment's layers with the learned potential PET-MAD (153 atoms): 6,309 s on 16 vCPUs (AMD EPYC).", "anneals by molecular dynamics, and relaxations with a learned potential, and not DFT (150 atoms): 49 s on one shared H100.", "relaxations with a learned potential, and not DFT (150 atoms): 2 s on one shared H100.", "rev-vdW-DF2 relaxation of a slab in our DFT code, 5 runs (150 atoms): 193 to 1,062 s each on 16 vCPUs (AMD EPYC, Intel Xeon).", "a run of our DFT code that needed more memory, 3 runs (150 to 185 atoms): 396 to 640 s each on 16 vCPUs (AMD EPYC, Intel Xeon).", "rev-vdW-DF2 single point on a slab in our DFT code, with a search for lower electronic states, 3 runs (150 to 185 atoms): 276 to 579 s each on 32 vCPUs (AMD EPYC, Intel Xeon).", "a search for a fragment's poses with the learned potential PET-MAD (185 atoms): 3,060 s on 16 vCPUs (AMD EPYC).", "a search for a step's saddles with the learned potential PET-MAD, 2 runs (185 atoms): 1,652 to 1,740 s each on 16 vCPUs (AMD EPYC, Intel Xeon).", "rev-vdW-DF2 search for a saddle and its ends in our DFT code, with the learned potential PET-MAD choosing the steps, 3 runs (185 atoms): 1,633 to 11,670 s each on 16 vCPUs (AMD EPYC, Intel Xeon).", "r²SCAN+rVV10 single point on a slab in our DFT code, with a search for lower electronic states, 2 runs (150 to 185 atoms): 336 to 415 s each on 16 vCPUs (AMD EPYC, Intel Xeon).", "optB88-vdW single point on a slab in our DFT code, with a search for lower electronic states, 2 runs (150 to 185 atoms): 139 to 163 s each on 16 vCPUs (AMD EPYC, Intel Xeon).", "RPBE single point on a slab in our DFT code, with a search for lower electronic states, 2 runs (150 to 185 atoms): 112 to 314 s each on 16 vCPUs (Intel Xeon).", "rev-vdW-DF2 single point on a slab in our DFT code, with a search for lower electronic states (150 atoms): 130 s on 16 vCPUs (Intel Xeon).", "rev-vdW-DF2 force constants of an adsorbate by finite differences in our DFT code, 6 runs (185 atoms): 1,326 to 5,637 s each on 16 vCPUs (AMD EPYC, Intel Xeon)."]}